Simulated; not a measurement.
{"formula": "KLiY2O4", "space_group": "Cmcm", "property": "relaxed structure and formation energy", "method": {"name": "r²SCAN", "program": "dft", "known_error": "On oxides and halides in our tests, it missed measured formation enthalpies by 0.07 eV per atom and volumes by 1% on average. Its competing phases and elements may have used any of our builds. Put on one zero, their energies agreed within 0.13 meV per atom in nine of ten, but about one magnetic run in fifty ended in another state."}, "notes": ["A learned potential took the relaxation's first steps, and DFT finished it. No distortion of lower symmetry was looked for, except any that an order of spins or orbitals brings, so the crystal may be unstable against one.", "The hull is built from a list of measured and predicted phases of these elements, in the same method. Most of those were relaxed by a learned potential and then loosely by DFT, which in a few left the potential's cell as it was.", "In our tests the cohesive energies of 22 transition metals missed by 0.4 eV per atom on average, and a compound carries its elements' errors in proportion.", "A label such as O1 counts that element's sites, in the structure's order.", "The formation energy is relative to bcc K, bcc Li, hcp Y (ferromagnetic in r²SCAN, unlike the real metal; the moments lower that metal by about 40 meV per Y atom) and O₂ molecules.", "Our list of phases has no other structure of this formula, so none was compared.", "The gap in r²SCAN is typically 20 to 30% too narrow, by our tests."], "values": {"formation_energy_eV_per_atom": -3.092, "energy_above_hull_meV_per_atom": 3, "cohesive_energy_eV_per_atom": 5.85, "band_gap_eV": 4.16, "gap_is_direct": false, "least_direct_gap_eV": 4.2, "density_g_per_cm3": 4.22, "volume_Å3_per_atom": 14.15, "magnetic_order": "none", "dimensions_of_bonding": 3, "is_polar": false, "nearest_neighbours_Å": {"Li–O": 1.9, "Y–O": 2.25, "K–O": 2.81}, "neighbours": {"K": "8 O (2 at 2.81, 4 at 2.95 and 2 at 3.10 Å) and 2 Li at 3.05 Å [1 more O at 3.50 Å]", "Li": "4 O (2 at 1.90 and 2 at 1.97 Å) [LiO₄ tetrahedron, angles 103 to 128°]", "Y": "6 O (3 at 2.25, 1 at 2.27 and 2 at 2.40 Å) [YO₆ octahedron, angles 81 to 100°]", "O1": "4 Y at 2.40 Å and 2 K at 3.10 Å", "O2": "2 Li at 1.97 Å (121° apart), 2 Y at 2.25 Å and 2 K at 2.81 Å", "O3": "1 Li at 1.90 Å, 3 Y (2 at 2.25 and 1 at 2.27 Å) and 2 K at 2.95 Å"}, "shortest_distances_of_other_pairs_Å": {"Li–Y": 2.84, "Y–Y": 3.35, "K–K": 3.43, "Li–Li": 3.43, "K–Y": 3.76}, "lowest_mixture_of_other_formulas": [{"formula": "KYO2", "space_group": "R-3m", "share_of_atoms": 0.5, "formation_energy_eV_per_atom": -3.015, "structure_is_from": "the Materials Project"}, {"formula": "LiYO2", "space_group": "Pnma", "share_of_atoms": 0.5, "formation_energy_eV_per_atom": -3.174, "structure_is_by_analogy": true}], "energy_above_that_mixture_meV_per_atom": 3}, "structure": {"cell": {"a": 3.431, "b": 11.446, "c": 11.528}, "sites": [["K", "4c", 0, 0.0995, 0.25], ["Li", "4c", 0, 0.8203, 0.25], ["Y", "8f", 0, 0.3661, 0.0591], ["O", "4a", 0, 0, 0], ["O", "4c", 0, 0.4054, 0.25], ["O", "8f", 0, 0.2529, 0.6024]], "relaxed_in": "r²SCAN", "before_relaxation": {"source": "a calculated one from the Alexandria database", "space_group": "Cmcm", "cell": {"a": 3.466, "b": 11.574, "c": 11.657}, "sites": [["K", "4c", 0, 0.0984, 0.25], ["Li", "4c", 0, 0.8209, 0.25], ["Y", "8f", 0, 0.3659, 0.059], ["O", "4a", 0, 0, 0], ["O", "4c", 0, 0.4056, 0.25], ["O", "8f", 0, 0.2527, 0.6019]]}}, "notes_on_the_results": {"notes": ["Through its 4 O, Li shares edges with 4 Y, and corners with 2 Li (Li–O–Li 121°) and 2 Y. Through its 6 O, Y shares edges with 2 Li and 5 Y, and corners with 1 Li and 3 Y (Y–O–Y 157 to 180°). That count leaves out K.", "No moments survive from a start with parallel spins.", "The band gap is indirect, from a point near k = (0, 1, 0.33) to the zone-boundary point k = (0, 1, 0). At their nearest, the two edges' k-points lie 0.18 Å⁻¹ apart. The least direct gap lies at a point near k = (0, 1, 0.17). Here k is in the reciprocal axes of the conventional cell."]}, "run_times": {"relaxation_and_ground_state": ["The learned potential PET-MAD, first guess at the structure, which DFT may not use (16 atoms): 14 s on 4 vCPUs (AMD EPYC).", "r²SCAN single point, 2 runs (16 atoms): 16 s (48 k-points, spin-polarised) and 27 s (192 k-points) on 4 vCPUs (Intel Xeon).", "r²SCAN relaxation (16 atoms, 48 k-points, 5 steps): 15 s on 4 vCPUs (Intel Xeon).", "r²SCAN single point with band energies (16 atoms, 48 k-points, bands at 71 k-points): 6 s on 16 vCPUs (AMD EPYC).", "r²SCAN single point with band energies (16 atoms, 48 k-points, bands at 24 k-points): 12 s on 4 vCPUs (Intel Xeon).", "Together these used 7.2 vCPU-minutes."]}}